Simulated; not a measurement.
{"material": "amorphous SiO₂/largely crystalline HfO₂ with an oxide layer of V", "family": "dipole layers between amorphous silica and largely crystalline hafnia", "design": {"dopant": "V", "codopant": null, "share": 50}, "added_cations_1e14_per_cm2": {"V": 7.26}, "method": "Learned potentials made this structure. NEP89 quenched the two films, and PET-MAD relaxed them, and then, with every mass set to 25 u, melted the middle of the stack at 5000 K, held it at 3200 K for 4.5 ps, cooled it to 1400 K in 9 ps and then to 100 K, and relaxed it. r²SCAN at 500 eV (PAW, Γ point, dipole correction) then relaxed it for up to 12 steps, towards 0.12 eV/Å. Atoms tagged 0 stayed where the potentials put them, and those tagged 2 moved as one body. The undoped stacks' and crystalline oxides' values were calculated beforehand in the DFT code, with the same PAW files. A threshold shift is the vacuum step of a blank, which is the same stack with a layer of HfO₂, less this stack's.", "check_against_measurements": "This method missed its check: for six elements, differences between mean shifts were 0.32 V off, where 0.25 was allowed and predicting no change gives 0.44. That supports a large change's direction, and not its size. The other quantities are unchecked. No measured shift was compared for V.", "limits": "There is no silicon channel, gate metal or fixed charge, and the layer was put at the interface by hand. The potentials have no explicit long-range electrostatics. PET-MAD's energies favour large dipoles more than r²SCAN's do, so it probably exaggerates differences between layers. The slab's free faces can set its gap. The melt's height is fixed by an assumed volume for each oxide, which the added thickness mostly repeats.", "note": "This is one small glass. Its step scatters from glass to glass by 0.6 to 1.2 V, depending on the layer, so only the mean of many is a prediction. A state's shares are as the DFT code divides it among the atoms, and another division would give other shares.", "zero_of_the_shifts": "The blank only adds HfO₂ to HfO₂, which should shift nothing, yet its vacuum step lies 0.26 ± 0.05 V from that of the stack with no layer, for an unknown cause. So the zero of these shifts is unsure by about that much, and those from the blank were mostly more negative than the measured ones.", "threshold_shift_of_all_cells_V": {"mean": -0.254, "standard_error": 0.067, "cells": 125, "mean_from_the_stack_with_no_layer": 0.003}, "r2SCAN": {"vacuum_step_hafnia_less_silica_eV": -2.326, "slab_gap_eV": 2.218, "highest_filled_state_shares": {"Si": 0.01, "O": 0.95, "Hf": 0.02, "V": 0.02}, "lowest_empty_state_shares": {"Si": 0.0, "O": 0.24, "Hf": 0.03, "V": 0.73}, "threshold_shift_V": 0.022, "largest_force_left_eV_per_angstrom": 0.119, "dopants": {"V": {"effective_coordination_number": 3.84, "oxygen_bond_angstrom": 1.721, "share_of_its_oxygens_on_Si": 0.24, "share_of_its_oxygens_on_Hf": 0.38}}, "Si_O_Si_bridges": 44, "oxygens_on_one_Si": 8, "O_O_bonds": 0}, "structure_from_the_learned_potentials": {"cell_angstrom": [10.5, 10.5, 30.0], "elements": "Si O Si Si Si O O Si O O Si O O O O O Si O Si O O O O Si O Si Si O O O O Si O O O Si Si Si O O O Si Si Si Si O Si O O O O O O Si O O Si O O O O O O O O O Si O O Si O O Hf Hf O O O O Hf O Hf O O O O O O O Hf O O O O Hf Hf O O O Hf Hf O O Hf Hf O O O Hf O O O O O O O Hf Hf O Hf O O O O O O O O Hf O Hf O Hf Hf O O Hf O Hf O Hf O Hf Hf O O V O O V O V O O O V V O V O O O O V O V O O O O O O O", "tags": "0001010000011000011101010110001101000011101101101010110000110100111010112122212111221112112122221221222122112211222122111122111212112112212211111111111111111111111111111111", "positions_angstrom": [[4.517, 4.554, 6.237], [3.075, 4.313, 6.93], [4.161, 9.939, 6.254], [6.276, 9.009, 12.106], [8.043, 7.101, 6.32], [4.103, 0.526, 10.32], [4.951, 3.144, 5.58], [3.866, 0.668, 8.735], [1.1, 3.578, 8.597], [8.564, 9.489, 8.686], [5.426, 1.963, 6.598], [8.799, 0.986, 10.649], [1.408, 2.456, 14.504], [9.339, 2.092, 8.325], [1.422, 2.11, 6.49], [8.844, 5.83, 5.723], [1.598, 0.598, 7.07], [5.126, 10.076, 12.504], [1.791, 2.312, 12.92], [7.073, 9.508, 10.787], [9.036, 8.365, 6.382], [4.644, 5.081, 11.891], [6.899, 2.22, 7.163], [8.198, 7.527, 13.749], [2.257, 0.732, 8.549], [4.948, 6.37, 10.956], [8.54, 9.936, 10.264], [7.51, 6.721, 7.817], [4.508, 1.939, 7.951], [8.569, 0.456, 6.428], [0.511, 8.692, 13.412], [10.344, 8.092, 12.032], [5.689, 4.797, 7.344], [3.526, 6.965, 10.416], [2.621, 10.382, 6.035], [6.006, 6.187, 8.116], [9.541, 4.578, 6.439], [8.461, 1.982, 6.944], [0.98, 7.357, 11.161], [5.848, 5.979, 9.689], [9.718, 9.19, 11.059], [9.264, 9.726, 7.218], [3.344, 4.967, 12.888], [2.531, 7.515, 11.576], [1.624, 3.633, 7.044], [0.443, 1.867, 12.114], [7.005, 5.352, 15.402], [5.227, 0.574, 5.782], [5.656, 7.546, 11.809], [0.638, 4.596, 6.18], [7.234, 6.307, 14.113], [5.017, 7.252, 7.395], [8.449, 2.38, 12.826], [3.702, 10.483, 11.816], [9.304, 4.631, 8.072], [4.519, 5.859, 5.246], [5.155, 7.275, 5.769], [0.322, 10.137, 7.263], [7.405, 3.324, 17.812], [2.895, 1.128, 12.638], [6.736, 7.377, 5.385], [9.162, 7.098, 12.519], [4.384, 8.617, 5.348], [4.37, 9.854, 7.894], [7.222, 0.672, 17.386], [9.65, 3.437, 10.529], [9.454, 2.161, 11.55], [8.979, 3.137, 5.922], [2.84, 9.099, 11.794], [10.008, 3.449, 8.957], [2.371, 3.752, 12.397], [10.149, 4.404, 14.681], [3.748, 2.91, 23.234], [1.978, 6.39, 20.631], [8.992, 1.499, 22.748], [3.75, 1.538, 24.708], [2.001, 4.028, 22.932], [5.336, 10.335, 18.993], [0.25, 2.914, 23.229], [0.258, 5.21, 20.876], [5.428, 1.244, 20.594], [5.641, 5.819, 16.12], [5.497, 1.5, 22.748], [3.746, 6.798, 24.679], [0.314, 3.916, 17.18], [9.014, 9.778, 19.33], [7.22, 0.252, 20.743], [2.003, 9.285, 22.92], [5.504, 6.498, 20.634], [8.211, 5.551, 16.436], [7.249, 4.359, 24.752], [5.412, 9.448, 16.101], [3.745, 4.356, 24.754], [0.252, 8.168, 23.2], [5.497, 5.506, 24.318], [8.997, 4.025, 22.937], [7.248, 2.774, 20.978], [3.755, 9.594, 24.738], [9.002, 0.244, 24.326], [0.344, 8.861, 19.131], [5.497, 4.026, 22.942], [0.251, 4.358, 24.747], [7.252, 8.165, 23.204], [8.945, 7.284, 17.0], [0.248, 6.798, 24.672], [5.494, 6.753, 22.726], [3.739, 2.622, 21.118], [9.067, 6.283, 20.67], [5.506, 9.283, 22.923], [2.001, 6.758, 22.722], [5.736, 5.037, 19.141], [9.642, 7.102, 18.902], [7.246, 1.54, 24.709], [0.253, 9.596, 24.738], [0.251, 1.539, 24.699], [9.183, 0.913, 20.62], [3.753, 8.166, 23.202], [7.246, 6.798, 24.68], [3.74, 3.885, 19.271], [3.766, 7.866, 21.137], [2.078, 2.533, 19.144], [2.234, 10.145, 18.442], [8.993, 6.754, 22.723], [7.256, 9.595, 24.743], [3.798, 5.352, 20.75], [1.954, 5.024, 19.111], [0.526, 10.453, 20.55], [2.0, 5.506, 24.311], [8.797, 4.53, 19.42], [7.246, 2.912, 23.235], [0.208, 2.499, 21.031], [7.03, 9.17, 19.264], [8.998, 5.506, 24.313], [9.959, 0.011, 14.984], [7.302, 7.876, 20.902], [5.504, 0.244, 24.327], [2.005, 1.502, 22.746], [0.364, 3.792, 19.254], [9.001, 9.283, 22.921], [2.004, 0.244, 24.324], [5.473, 2.657, 19.234], [2.042, 1.298, 20.685], [3.755, 9.021, 19.46], [5.34, 7.81, 19.129], [9.069, 2.266, 15.918], [5.65, 0.478, 16.338], [9.41, 1.944, 18.834], [5.766, 2.597, 12.717], [7.064, 3.983, 19.672], [9.153, 7.91, 15.027], [0.261, 9.183, 15.124], [3.786, 4.079, 17.273], [0.058, 8.647, 17.006], [1.151, 1.428, 16.831], [2.361, 0.395, 16.813], [8.328, 2.008, 17.438], [0.223, 7.812, 21.045], [0.14, 3.221, 15.599], [2.719, 6.489, 12.843], [7.328, 8.835, 13.332], [7.474, 8.313, 17.548], [7.202, 5.328, 21.007], [3.959, 5.286, 16.054], [3.998, 1.119, 16.628], [6.918, 2.449, 13.763], [6.319, 1.123, 14.868], [3.019, 6.532, 16.348], [3.742, 4.622, 14.415], [2.108, 7.776, 19.182], [3.654, 0.057, 20.81], [6.902, 3.839, 14.811], [1.969, 9.747, 15.581]]}, "structure_after_r2SCAN": {"cell_angstrom": [10.5, 10.5, 30.0], "elements": "Si O Si Si Si O O Si O O Si O O O O O Si O Si O O O O Si O Si Si O O O O Si O O O Si Si Si O O O Si Si Si Si O Si O O O O O O Si O O Si O O O O O O O O O Si O O Si O O Hf Hf O O O O Hf O Hf O O O O O O O Hf O O O O Hf Hf O O O Hf Hf O O Hf Hf O O O Hf O O O O O O O Hf Hf O Hf O O O O O O O O Hf O Hf O Hf Hf O O Hf O Hf O Hf O Hf Hf O O V O O V O V O O O V V O V O O O O V O V O O O O O O O", "tags": "0001010000011000011101010110001101000011101101101010110000110100111010112122212111221112112122221221222122112211222122111122111212112112212211111111111111111111111111111111", "positions_angstrom": [[4.517, 4.554, 6.237], [3.075, 4.313, 6.93], [4.161, 9.939, 6.254], [6.313, 8.898, 12.105], [8.043, 7.101, 6.32], [4.153, 0.482, 10.304], [4.951, 3.144, 5.58], [3.866, 0.668, 8.735], [1.1, 3.578, 8.597], [8.564, 9.489, 8.686], [5.426, 1.963, 6.598], [8.739, 0.974, 10.632], [1.439, 2.343, 14.34], [9.339, 2.092, 8.325], [1.422, 2.11, 6.49], [8.844, 5.83, 5.723], [1.598, 0.598, 7.07], [5.155, 9.96, 12.492], [1.834, 2.198, 12.761], [7.11, 9.419, 10.801], [9.036, 8.365, 6.382], [4.654, 5.001, 11.85], [6.899, 2.22, 7.163], [8.274, 7.342, 13.595], [2.257, 0.732, 8.549], [4.978, 6.294, 10.926], [8.546, 9.913, 10.253], [7.51, 6.721, 7.817], [4.508, 1.939, 7.951], [8.569, 0.456, 6.428], [0.585, 8.528, 13.273], [10.382, 8.026, 11.876], [5.689, 4.797, 7.344], [3.574, 6.878, 10.337], [2.621, 10.382, 6.035], [6.006, 6.187, 8.116], [9.541, 4.578, 6.439], [8.461, 1.982, 6.944], [1.009, 7.335, 10.959], [5.911, 5.933, 9.687], [9.776, 9.23, 11.028], [9.264, 9.726, 7.218], [3.308, 4.872, 12.769], [2.541, 7.44, 11.45], [1.624, 3.633, 7.044], [0.496, 1.733, 11.96], [6.995, 5.164, 15.198], [5.227, 0.574, 5.782], [5.661, 7.452, 11.813], [0.638, 4.596, 6.18], [7.335, 6.087, 13.91], [5.017, 7.252, 7.395], [8.573, 2.382, 12.805], [3.757, 10.382, 11.766], [9.304, 4.631, 8.072], [4.519, 5.859, 5.246], [5.155, 7.275, 5.769], [0.322, 10.137, 7.263], [7.634, 2.956, 17.632], [2.947, 1.022, 12.585], [6.736, 7.377, 5.385], [9.187, 7.019, 12.297], [4.384, 8.617, 5.348], [4.37, 9.854, 7.894], [7.461, 0.357, 17.066], [9.668, 3.431, 10.53], [9.496, 2.116, 11.484], [8.979, 3.137, 5.922], [2.885, 9.009, 11.705], [10.008, 3.449, 8.957], [2.38, 3.643, 12.231], [10.342, 4.457, 14.599], [4.018, 2.413, 23.014], [2.234, 5.953, 20.416], [9.261, 1.002, 22.529], [4.02, 1.041, 24.489], [2.271, 3.531, 22.712], [5.616, 9.9, 18.785], [0.519, 2.416, 23.01], [0.517, 4.76, 20.671], [5.696, 0.779, 20.383], [5.648, 5.741, 15.884], [5.767, 1.002, 22.528], [4.016, 6.3, 24.46], [0.493, 3.675, 17.044], [9.256, 9.364, 19.104], [7.475, -0.226, 20.552], [2.273, 8.788, 22.7], [5.752, 6.047, 20.411], [8.203, 5.225, 16.246], [7.519, 3.861, 24.533], [5.734, 9.121, 15.754], [4.015, 3.858, 24.535], [0.522, 7.671, 22.981], [5.767, 5.009, 24.098], [9.267, 3.528, 22.718], [7.558, 2.278, 20.766], [4.024, 9.097, 24.519], [9.271, -0.254, 24.106], [0.575, 8.422, 18.919], [5.766, 3.529, 22.723], [0.521, 3.861, 24.527], [7.521, 7.667, 22.985], [9.162, 6.853, 16.78], [0.518, 6.301, 24.452], [5.764, 6.256, 22.506], [4.005, 2.144, 20.895], [9.311, 5.819, 20.456], [5.776, 8.785, 22.704], [2.271, 6.26, 22.502], [5.993, 4.611, 18.927], [9.856, 6.67, 18.69], [7.516, 1.043, 24.49], [0.523, 9.098, 24.519], [0.52, 1.042, 24.48], [9.418, 0.484, 20.376], [4.023, 7.668, 22.982], [7.516, 6.301, 24.461], [4.001, 3.456, 19.068], [4.037, 7.407, 20.906], [2.34, 2.109, 18.942], [2.49, 9.759, 18.222], [9.263, 6.257, 22.503], [7.525, 9.098, 24.524], [4.058, 4.894, 20.552], [2.221, 4.593, 18.919], [0.768, 10.007, 20.328], [2.27, 5.009, 24.091], [9.048, 4.082, 19.241], [7.516, 2.415, 23.016], [0.467, 2.036, 20.816], [7.286, 8.715, 19.064], [9.268, 5.009, 24.093], [10.059, -0.278, 15.044], [7.574, 7.386, 20.68], [5.774, -0.253, 24.108], [2.274, 1.004, 22.527], [0.625, 3.362, 19.077], [9.271, 8.786, 22.701], [2.274, -0.253, 24.105], [5.772, 2.243, 19.062], [2.298, 0.833, 20.454], [4.009, 8.585, 19.226], [5.598, 7.37, 18.909], [9.234, 2.138, 15.652], [5.908, 0.153, 16.03], [9.653, 1.518, 18.569], [5.89, 2.378, 12.423], [7.308, 3.536, 19.489], [9.29, 7.61, 14.856], [0.388, 8.897, 15.016], [4.054, 3.751, 17.079], [0.292, 8.223, 16.816], [1.463, 1.154, 16.63], [2.606, 0.06, 16.612], [8.571, 1.687, 17.172], [0.469, 7.342, 20.831], [0.252, 3.16, 15.41], [2.655, 6.379, 12.703], [7.385, 8.673, 13.308], [7.74, 7.946, 17.318], [7.433, 4.836, 20.829], [4.025, 5.054, 15.948], [4.269, 0.748, 16.419], [6.968, 2.311, 13.56], [6.517, 0.887, 14.57], [3.04, 6.205, 16.417], [3.65, 4.51, 14.303], [2.347, 7.371, 18.996], [3.91, -0.408, 20.589], [6.742, 3.664, 14.636], [2.124, 9.442, 15.382]]}, "run_times": ["melt and quench of 2 cells with the learned potential PET-MAD, 64 runs (172 atoms): 2,081 to 5,936 s each on 4 vCPUs (AMD EPYC, Intel Xeon).", "r²SCAN relaxation, 128 runs (172 atoms): 104 to 733 s each on 16 vCPUs (AMD EPYC, Intel Xeon).", "HSE06 single point, 4 runs (172 atoms): 557 to 805 s each on 16 vCPUs (AMD EPYC)."]}